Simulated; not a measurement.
{"formula": "C22H10N8PtS8", "space_group": "P-1", "property": "relaxed structure and formation energy", "method": {"name": "r²SCAN+rVV10", "program": "dft", "known_error": "On molecular and organic crystals with hydrogen in our tests, none with a Hubbard U, it put 14 formation energies 0.1 eV per atom below their measured enthalpies, and made volumes 5% too small, on average. Its competing phases and elements may have used any of our builds. Put on one zero, their energies agreed within 0.13 meV per atom in nine of ten, but about one magnetic run in fifty ended in another state."}, "notes": ["The values with spin–orbit coupling rest on a further run, with no atom moved. All the others leave it out.", "The hull is built from a list of measured and predicted phases of these elements, in the same method. Most of those were relaxed by a learned potential and then loosely by DFT, which in a few left the potential's cell as it was.", "In our tests the cohesive energies of 22 transition metals missed by 0.4 eV per atom on average, and a compound carries its elements' errors in proportion.", "The formation energy leaves out zero-point energy, which matters with so much hydrogen.", "The cohesive energy is relative to free atoms, and not to free molecules.", "An organic compound can lie far above the hull and still keep, since its bonds change only over high barriers.", "The groups are judged by their atoms' distances, and leave out bonds to metals.", "A label such as C1 counts that element's sites, in the structure's order.", "The formation energy is relative to fcc Pt, graphite, N₂ molecules, H₂ molecules and orthorhombic S₈.", "Our list of phases has no other structure of this formula, so none was compared."], "caution": "Some of these results are doubtful; see the notes after them.", "structure": {"cell": {"a": 6.576, "b": 9.976, "c": 10.236, "alpha": 87.26, "beta": 78.2, "gamma": 79.47}, "sites": [["Pt", "1a", 0, 0, 0], ["C", "2i", 0.0422, 0.703, 0.1196], ["C", "2i", 0.1079, 0.5848, 0.192], ["C", "2i", 0.147, 0.2789, 0.9236], ["C", "2i", 0.1594, 0.136, 0.5669], ["C", "2i", 0.16, 0.2669, 0.5149], ["C", "2i", 0.2621, 0.3871, 0.9072], ["C", "2i", 0.3234, 0.9367, 0.689], ["C", "2i", 0.3189, 0.3374, 0.5282], ["C", "2i", 0.3209, 0.074, 0.6315], ["C", "2i", 0.4812, 0.1444, 0.6438], ["C", "2i", 0.4791, 0.276, 0.5931], ["N", "2i", 0.1548, 0.4905, 0.2573], ["N", "2i", 0.1812, 0.8618, 0.6748], ["N", "2i", 0.3508, 0.4785, 0.8946], ["N", "2i", 0.4735, 0.8855, 0.7595], ["H", "2i", 0.0342, 0.082, 0.5583], ["H", "2i", 0.0368, 0.3155, 0.4637], ["H", "2i", 0.3164, 0.4396, 0.487], ["H", "2i", 0.3973, 0.6696, 0.3951], ["H", "2i", 0.3946, 0.9044, 0.3059], ["S", "2i", 0.1979, 0.8273, 0.0966], ["S", "2i", 0.2054, 0.7143, 0.7454], ["S", "2i", 0.2559, 0.1286, 0.9913], ["S", "2i", 0.4594, 0.741, 0.8265]], "relaxed_in": "r²SCAN+rVV10", "before_relaxation": {"source": "a measured one from the Crystallography Open Database", "space_group": "P-1", "cell": {"a": 6.624, "b": 10.165, "c": 10.549, "alpha": 85.21, "beta": 76.84, "gamma": 79.73}, "sites": [["Pt", "1a", 0, 0, 0], ["C", "2i", 0.0454, 0.7052, 0.1175], ["C", "2i", 0.1005, 0.5836, 0.1892], ["C", "2i", 0.1467, 0.2771, 0.925], ["C", "2i", 0.1715, 0.1338, 0.5662], ["C", "2i", 0.177, 0.2602, 0.5116], ["C", "2i", 0.2563, 0.3885, 0.9105], ["C", "2i", 0.3225, 0.9373, 0.6952], ["C", "2i", 0.3231, 0.3331, 0.5234], ["C", "2i", 0.3257, 0.0769, 0.6349], ["C", "2i", 0.476, 0.1465, 0.6466], ["C", "2i", 0.4799, 0.2747, 0.5915], ["N", "2i", 0.1508, 0.4874, 0.25], ["N", "2i", 0.1806, 0.8667, 0.6864], ["N", "2i", 0.3425, 0.4784, 0.8962], ["N", "2i", 0.4759, 0.8902, 0.7648], ["H", "2i", 0.0686, 0.0871, 0.558], ["H", "2i", 0.0774, 0.2971, 0.465], ["H", "2i", 0.3205, 0.419, 0.4878], ["H", "2i", 0.4168, 0.6787, 0.4009], ["H", "2i", 0.423, 0.8918, 0.3083], ["S", "2i", 0.195, 0.8288, 0.0966], ["S", "2i", 0.2044, 0.7203, 0.7579], ["S", "2i", 0.2507, 0.1289, 0.9944], ["S", "2i", 0.4519, 0.7469, 0.8341]]}}, "values": {"formation_energy_eV_per_atom": 0.18, "energy_above_hull_meV_per_atom": 327, "cohesive_energy_eV_per_atom": 5.17, "band_gap_eV": 0.53, "gap_is_direct": true, "least_direct_gap_eV": 0.53, "density_g_per_cm3": 2.15, "volume_Å3_per_atom": 13.19, "magnetic_order": "none", "formation_energy_with_spin_orbit_eV_per_atom": 0.181, "band_gap_with_spin_orbit_eV": 0.52, "least_direct_gap_with_spin_orbit_eV": 0.52, "covalent_groups_of_non_metals_per_formula_unit": {"C4N2S2": 2, "C7H5N2S2": 2}, "dimensions_of_bonding": 0, "is_polar": false, "nearest_neighbours_Å": {"C–H": 1.08, "C–N": 1.16, "C–C": 1.38, "N–S": 1.58, "C–S": 1.72, "Pt–S": 2.28}, "neighbours": {"Pt": "4 S at 2.28 Å [PtS₄ square]", "C1 and C3": "2 C at 1.38 to 1.41 Å (119 to 121° apart) and 1 S at 1.72 to 1.73 Å", "C2 and C6": "1 N at 1.16 Å and 1 C at 1.41 Å (N–C–C 177 to 178°)", "C4, C5, C8, C10 and C11": "1 H at 1.08 to 1.09 Å and 2 C at 1.39 to 1.40 Å (C–C–C 120°)", "C7": "2 N at 1.33 and 1.35 Å and 1 C at 1.46 Å", "C9": "3 C (2 at 1.40 and 1 at 1.46 Å)", "N1 and N3": "1 C at 1.16 Å", "N2 and N4": "1 C at 1.33 to 1.35 Å and 1 S at 1.58 to 1.60 Å (C–N–S 115 to 116°)", "H1, H2, H3, H4 and H5": "1 C at 1.08 to 1.09 Å", "S1 and S3": "1 C at 1.72 to 1.73 Å and 1 Pt at 2.28 Å (C–S–Pt 102°)", "S2 and S4": "1 N at 1.58 to 1.60 Å and 1 S at 2.07 Å (N–S–S 94°)"}, "lowest_mixture_of_other_formulas": [{"formula": "C", "share_of_atoms": 0.445}, {"formula": "(NH4)2S5", "space_group": "P2_1/c", "share_of_atoms": 0.367, "formation_energy_eV_per_atom": -0.3, "structure_is_from": "the Materials Project"}, {"formula": "N2", "space_group": "P4_2/mnm", "share_of_atoms": 0.106, "formation_energy_eV_per_atom": -0.047, "structure_is_from": "the Materials Project"}, {"formula": "PtS2", "space_group": "P-3m1", "share_of_atoms": 0.061, "formation_energy_eV_per_atom": -0.444, "structure_is_from": "the Materials Project"}, {"formula": "C3H6N6", "space_group": "P2_1/c", "share_of_atoms": 0.02, "formation_energy_eV_per_atom": -0.23}], "energy_above_that_mixture_meV_per_atom": 327}, "measured": ["Measured at 295 K: a = 6.624 Å, b = 10.165 Å, c = 10.549 Å, α = 85.21°, β = 76.84° and γ = 79.73° (Clegg et al., Acta Crystallographica C, 1994; COD 2009399). The relaxed volume is 5.0% smaller. In the measured cell, the relaxed fractional coordinates put every atom but H within 0.15 Å of its measured place, and every H within 0.31 Å. A measured place of H is often rough, above all where it was found with X-rays, which hardly see H and put it too near the atom that it is bonded to."], "notes_on_the_results": {"notes": ["DFT reaches this structure both by itself and after a learned potential has taken the relaxation's first steps. No distortion of lower symmetry was looked for, except any that an order of spins or orbitals brings, so the crystal may be unstable against one.", "With a gap as narrow as this crystal's, r²SCAN+rVV10 can put the wrong valley lowest, as it does in Ge.", "The strongest bonds, judged by their lengths, form separate PtC₈N₄S₄ and C₇H₅N₂S₂ groups, and the shortest contact between those is H–H at 2.23 Å. That joins two of one kind of part, and not parts of different kinds. Between atoms other than H it is N–S at 2.86 Å.", "No moments survive from a start with parallel spins.", "The band gap is direct, at Γ. The valence bands are as high at the zone-boundary point k = (0, 0, 0.5), to within 0.01 eV. Here k is in the reciprocal axes of the conventional cell.", "In our tests on crystals of molecules, so narrow a gap in r²SCAN+rVV10 was typically 25 to 40% narrower than HSE06's."]}, "run_times": {"relaxation_and_ground_state": ["The learned potential PET-MAD, first guess at the structure, which DFT may not use (49 atoms): 27 s on 4 vCPUs (Intel Xeon).", "r²SCAN+rVV10 single point, 6 runs (49 atoms): from 12 s (24 k-points) to 46 s (72 k-points, spin-polarised) on 16 vCPUs (AMD EPYC), summing to 2.4 min.", "r²SCAN+rVV10 relaxation, 6 runs (49 atoms): from 17 s (40 k-points, 2 steps) to 4.8 min (60 k-points, spin-polarised, 21 steps) on 16 vCPUs (AMD EPYC), summing to 11 min.", "r²SCAN+rVV10 single point with band energies, 2 runs (49 atoms, 40 k-points): 27 s (bands at 45 k-points) and 47 s (bands at 129 k-points) on 16 vCPUs (AMD EPYC).", "r²SCAN+rVV10+SOC single point with band energies (49 atoms, 24 k-points, bands at 13 k-points): 32 s on 16 vCPUs (AMD EPYC).", "Together these used 4.0 vCPU-hours."]}}